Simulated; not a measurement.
{"formula": "Ca2AgSb2", "space_group": "C2/m", "property": "band gap", "method": {"name": "HSE06, without phonons or spin–orbit coupling, but for the values that name the coupling", "program": "dft", "known_error": "In our tests HSE06 closed several narrow gaps, of up to 0.3 eV, and an optical one of 0.75 eV. A zero can also be false where the real crystal has a lower symmetry."}, "structure": {"cell": {"a": 11.814, "b": 4.581, "c": 10.951, "beta": 114.44}, "sites": [["Ca", "4i", 0.0157, 0, 0.3472], ["Ca", "4i", 0.1725, 0, 0.1014], ["Ag", "4i", 0.3063, 0, 0.6621], ["Sb", "4i", 0.3376, 0, 0.4054], ["Sb", "4i", 0.4563, 0, 0.1164]], "relaxed_in": "r²SCAN+rVV10", "starting_structure": "a calculated one from the Alexandria database"}, "values": {"band_gap_eV": 0.0, "band_gap_with_spin_orbit_eV": 0.0}, "ground_state": {"method": "r²SCAN+rVV10", "program": "dft", "energy_above_hull_meV_per_atom": 100, "band_gap_eV": 0.0, "band_gap_with_spin_orbit_eV": 0.0, "magnetic_order": "none"}, "notes_on_the_results": {"notes": ["The valence and conduction bands overlap, by at least 0.41 eV.", "When HSE06 is made self-consistent with spin–orbit coupling, any gap is still under 0.05 eV."]}, "run_times": {"this_property": ["HSE06 single point with band energies (10 atoms, 64 k-points, bands at 10 k-points): 32 s on 16 vCPUs (Intel Xeon).", "HSE06+SOC single point with band energies (10 atoms, 64 k-points, bands at 3 k-points): 5.9 min on 32 vCPUs (Intel Xeon).", "Together these used 3.3 vCPU-hours."]}}